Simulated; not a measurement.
{"material": "amorphous As₁₈Te₅₅Se₂₇", "family": "selector and phase-change alloys", "design": {"base": "Te", "second": "As", "second_percent": 18, "third": "Se", "third_percent": 27, "fourth": null, "fourth_percent": 0}, "nominal_atomic_percent": {"As": 18.0, "Se": 27.0, "Te": 55.0}, "method": "One cell of this glass, which learned potentials quenched from the melt and DFT then relaxed. One cell's values scatter about the glass's. The melts were cooled under a load, which was chosen to bring six trial glasses near their measured densities. So fast a quench leaves more disorder than a real glass has, and the composition may really crystallise or unmix. VASP then calculated the cells in r²SCAN+rVV10 at one k-point, without spin. A cell counts as relaxed if no force is over 0.15 eV/Å. A learned potential proposes how the ions follow a strain or a field, and directions in which it slides are pinned. That can leave one cell's modulus a fifth too high. The moduli are Voigt's averages, an upper bound. Neighbours are counted within 0.4 Å of the sum of their covalent radii but not across four-membered rings, and their means are over the atoms. The mean bond length averages each kind of bond's median. The formation energy is from the elements' crystals and molecules, whose runs had their own cutoff and k-meshes, with no correction. The electrons' responses are plain r²SCAN's. The spectrum is of independent electrons on a finer mesh, with the empty bands raised by HSE06's shift. Tauc's line is fitted where α is 100,000 to 400,000 per cm. The index is at 1550 nm, from that spectrum alone. The index leaves out the defects' absorption, below the Tauc gap or under 0.25 eV in r²SCAN. A nearly gapless cell's index can be a fifth from the others'.", "check_against_measurements": {"summary": "Against measurements on chalcogenide films and glasses, this method's mean error, and its root-mean-square error in a change, were: density 3% low and 4% (32 cases, and 1 with no value); Young's modulus 14% low and 20% (32 cases); index 7% high and 11% (18 cases); dielectric constant κ 4% high and 24% (8 cases, and 2 with no value); Tauc gap 22% low and 29% (27 cases). Over amorphous materials of all sorts, they were 1% high and 2% for 50 bond lengths, and 1% high and 13% for 53 coordination numbers. Between like materials the Tauc gap did no better than predicting no change. There were too few cases to judge dielectric constant κ. No formation energy or thermal conductivity was compared.", "properties": {"density": {"bar": "met", "least_change_taken_as_resolved": "10%"}, "Young's modulus": {"bar": "missed, with an error in a change of 20%, against a bar of 13% and 44% for predicting no change", "least_change_taken_as_resolved": "22%"}, "refractive index": {"bar": "missed, with an error in a change of 11%, against a bar of 3.5% and 22% for predicting no change", "least_change_taken_as_resolved": "13%"}, "mean bond length": {"bar": "missed, with an error in a change of 2.7% among films, against a bar of 2% and 22% for predicting no change", "least_change_taken_as_resolved": "4%"}, "mean coordination number": {"bar": "missed, with an error in a change of 13% (15% among films), against a bar of 10% and 69% for predicting no change", "least_change_taken_as_resolved": "17%"}}, "failed": {"Tauc gap, between like materials": "an error in a change of 29%, against a bar of 9% and 24% for predicting no change"}}, "atoms_in_the_cell": {"As": 18, "Se": 27, "Te": 55}, "density_g_per_cm3": 5.254, "youngs_modulus_gpa": 18.004, "mean_coordination": 2.24, "mean_bond_length_angstrom": 2.632, "formation_energy_ev_per_atom": 0.074, "bulk_modulus_gpa": 15.869, "shear_modulus_gpa": 6.867, "failures": [], "structure_from_the_learned_potential": {"cubic_cell_side_angstrom": 14.813, "positions_angstrom": {"As": [[8.489, 1.201, 10.473], [5.489, 2.179, 4.328], [5.747, 12.205, 3.15], [9.607, 10.93, 12.393], [1.026, 13.949, 14.459], [1.396, 3.667, 13.556], [13.608, 8.799, 12.482], [11.684, 5.477, 11.817], [6.089, 3.296, 10.745], [10.101, 9.545, 8.717], [14.249, 8.708, 5.789], [10.554, 2.294, 4.32], [10.205, 4.896, 1.561], [4.873, 3.975, 7.404], [12.975, 6.579, 3.374], [6.567, 5.684, 4.403], [6.244, 7.839, 7.266], [3.891, 1.721, 0.358]], "Se": [[5.524, 2.083, 8.749], [0.729, 11.711, 0.543], [6.556, 1.211, 11.953], [0.855, 9.993, 11.893], [1.345, 1.965, 11.828], [5.395, 4.117, 2.921], [0.156, 13.318, 12.303], [11.38, 7.041, 1.625], [8.51, 10.516, 10.242], [3.653, 2.469, 5.862], [2.635, 14.651, 8.079], [13.883, 8.812, 3.393], [8.072, 5.742, 0.853], [8.826, 0.093, 2.444], [4.766, 6.805, 5.61], [11.76, 11.79, 11.983], [7.068, 4.196, 6.267], [5.808, 9.978, 4.083], [12.924, 2.856, 4.564], [9.635, 4.554, 3.892], [1.62, 2.306, 0.789], [12.356, 3.98, 13.661], [3.664, 3.861, 12.942], [8.519, 3.63, 10.305], [4.886, 9.655, 7.789], [7.094, 14.485, 6.131], [9.21, 10.8, 2.028]], "Te": [[2.718, 11.42, 2.124], [1.572, 3.997, 3.808], [7.337, 0.595, 0.39], [10.318, 2.396, 14.138], [1.93, 9.426, 6.05], [0.054, 5.406, 1.872], [2.974, 7.503, 2.591], [2.034, 6.468, 7.904], [14.643, 8.152, 0.027], [3.667, 14.094, 14.017], [13.45, 9.503, 8.879], [8.004, 13.146, 13.651], [6.031, 6.249, 9.496], [2.263, 7.659, 13.512], [11.235, 6.899, 6.722], [11.309, 0.742, 8.287], [3.502, 5.812, 0.389], [14.018, 6.511, 11.209], [7.962, 7.526, 11.893], [3.153, 14.139, 10.553], [8.545, 12.662, 3.756], [4.956, 13.089, 5.513], [1.376, 9.893, 9.236], [13.881, 0.8, 11.815], [13.04, 10.97, 6.56], [11.721, 10.926, 1.449], [13.229, 4.173, 7.806], [0.418, 5.572, 5.803], [14.158, 0.211, 6.005], [0.565, 13.033, 7.589], [3.679, 6.993, 10.639], [4.223, 0.436, 2.707], [6.521, 10.976, 14.622], [11.965, 12.952, 14.433], [5.558, 8.353, 2.107], [1.463, 0.298, 4.055], [7.797, 13.1, 8.205], [12.02, 3.358, 10.244], [4.63, 9.992, 10.596], [10.103, 8.533, 13.423], [10.379, 0.471, 12.177], [11.546, 13.735, 4.53], [13.04, 14.307, 2.236], [10.538, 12.962, 7.512], [8.288, 5.02, 13.149], [12.925, 2.282, 2.057], [9.677, 6.965, 9.099], [4.071, 10.735, 13.425], [9.447, 7.991, 4.974], [8.703, 10.246, 6.486], [9.539, 2.277, 6.835], [1.714, 12.188, 4.642], [0.56, 2.384, 8.056], [2.077, 4.199, 9.575], [5.481, 12.755, 10.388]]}}, "structure_relaxed_by_dft": {"cubic_cell_side_angstrom": 14.915, "positions_angstrom": {"As": [[8.504, 1.154, 10.617], [5.468, 2.273, 4.391], [5.849, 12.426, 3.11], [9.598, 10.972, 12.453], [1.044, 14.094, 14.557], [1.501, 3.695, 13.519], [13.677, 8.782, 12.573], [11.764, 5.485, 11.837], [6.118, 3.339, 10.861], [10.119, 9.537, 8.76], [14.342, 8.816, 5.76], [10.721, 2.333, 4.346], [10.262, 4.893, 1.665], [4.797, 4.034, 7.48], [13.102, 6.598, 3.362], [6.707, 5.705, 4.537], [6.315, 7.911, 7.488], [3.952, 1.766, 0.199]], "Se": [[5.412, 2.161, 8.871], [0.787, 11.882, 0.613], [6.552, 1.193, 12.022], [0.757, 10.089, 12.044], [1.354, 2.025, 11.754], [5.407, 4.236, 3.023], [0.109, 13.486, 12.416], [11.386, 7.048, 1.723], [8.534, 10.589, 10.311], [3.608, 2.495, 5.909], [2.756, 14.653, 8.116], [13.906, 8.876, 3.369], [8.131, 5.719, 0.897], [9.129, 14.838, 2.378], [4.971, 7.031, 5.679], [11.822, 11.737, 12.02], [7.014, 4.132, 6.362], [5.724, 10.203, 4.046], [13.11, 2.903, 4.516], [9.791, 4.616, 4.037], [1.691, 2.366, 0.677], [12.407, 4.06, 13.766], [3.827, 3.76, 13.05], [8.548, 3.58, 10.378], [4.768, 9.571, 8.098], [7.001, 14.612, 6.226], [9.224, 10.771, 2.034]], "Te": [[2.827, 11.577, 2.135], [1.539, 4.032, 3.816], [7.383, 0.478, 0.588], [10.399, 2.468, 14.221], [1.916, 9.589, 6.016], [0.19, 5.586, 1.875], [3.049, 7.7, 2.515], [2.113, 6.564, 7.768], [14.775, 8.323, 14.912], [3.688, 14.183, 14.052], [13.527, 9.555, 8.902], [7.989, 13.295, 13.774], [6.024, 6.168, 9.641], [2.321, 7.655, 13.55], [11.384, 7.131, 6.841], [11.489, 0.59, 8.236], [3.631, 5.937, 0.421], [14.141, 6.46, 11.315], [8.005, 7.534, 11.946], [3.159, 14.14, 10.608], [8.657, 12.698, 3.735], [4.978, 13.154, 5.521], [1.292, 10.011, 9.472], [13.995, 0.884, 11.878], [13.162, 11.073, 6.597], [11.721, 10.84, 1.368], [13.288, 4.245, 7.826], [0.448, 5.743, 5.765], [14.353, 0.245, 6.03], [0.629, 13.175, 7.612], [3.708, 6.978, 10.909], [4.127, 0.583, 2.727], [6.638, 11.029, 14.777], [12.053, 12.792, 14.424], [5.713, 8.44, 2.155], [1.318, 0.225, 3.805], [7.841, 13.214, 8.235], [12.052, 3.384, 10.221], [4.525, 9.985, 10.864], [10.069, 8.594, 13.525], [10.467, 0.508, 12.305], [11.692, 13.878, 4.393], [13.278, 14.437, 2.236], [10.504, 12.983, 7.425], [8.376, 5.055, 13.274], [13.078, 2.311, 2.025], [9.806, 6.97, 9.212], [4.096, 10.707, 13.805], [9.45, 7.961, 5.075], [8.642, 10.202, 6.572], [9.768, 2.221, 6.856], [1.682, 12.178, 4.665], [0.594, 2.606, 8.033], [1.981, 4.422, 9.64], [5.456, 12.721, 10.576]]}}, "run_times": ["melt and quench on a learned NEP in LAMMPS, and an anneal on PET-MAD-S 1.6, 6 runs (100 atoms): 951 to 1,229 s each on 4 vCPUs (AMD EPYC).", "r²SCAN+rVV10 relaxation in VASP, 6 runs (100 atoms): 1,030 to 2,910 s each on 16 vCPUs (AMD EPYC).", "r²SCAN response to a field in VASP, with no result, 3 runs: 103 to 159 s each on 16 vCPUs (AMD EPYC).", "r²SCAN+rVV10 elastic constants in VASP, 6 runs (100 atoms): 1,058 to 2,021 s each on 16 vCPUs (AMD EPYC).", "HSE06 levels in VASP, 4 runs (100 atoms): 185 to 368 s each on 16 vCPUs (AMD EPYC).", "r²SCAN optical spectrum in VASP, 4 runs (100 atoms): 476 to 1,044 s each on 16 vCPUs (AMD EPYC, Intel Xeon).", "r²SCAN response to a field in VASP (100 atoms): 3,214 s on 16 vCPUs (AMD EPYC).", "r²SCAN+rVV10 force constants in VASP (100 atoms): 953 s on 16 vCPUs (AMD EPYC)."]}